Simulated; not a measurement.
{"formula": "CaGe2VO7", "space_group": "C2", "property": "surface energy and band edges", "of": {"face": "(1 1 -1)", "terminations": ["O, with Ge at 0.52 Å beneath it as cut", "O, with Ge at 0.31 Å beneath it as cut"]}, "method": {"name": "r²SCAN+U (U = 1 eV on V) on a slab", "program": "dft"}, "notes": ["The cut breaks 5.6 Ca–O (2.64 to 2.83 Å), 5.6 Ge–O (1.74 to 1.77 Å) and 2.8 V–O (1.85 Å) bonds per nm², for the two new faces together.", "The slab's two sides differ, so its energy and stress are their means, and any pair of numbers is in the order of the terminations.", "With a U, the d or f electrons at a face may have several states, and no other was sought.", "The slab is bare and stoichiometric. A learned potential (PET-OMat) chose its cut.", "The remaining notes are on the crystal's structure and ground state.", "r²SCAN+U can choose the wrong magnetic order, or give one to a crystal that really has none.", "A U can give moments to a compound with one d electron that really has none, as it does the metal SrVO₃, and VO₂, whose ions really pair."], "caution": "Some of these results are doubtful; see the notes after them.", "values": {"mean_surface_energy_J_per_m2": null, "ionisation_energy_eV": null, "electron_affinity_eV": null}, "structure": {"cell": {"a": 6.785, "b": 8.43, "c": 4.732, "beta": 99.27}, "sites": [["Ca", "2a", 0, 0, 0], ["Ge", "4c", 0.2238, 0.274, 0.4265], ["V", "2a", 0, 0.5997, 0], ["O", "2b", 0, 0.1833, 0.5], ["O", "4c", 0.1105, 0.7839, 0.257], ["O", "4c", 0.177, 0.4488, 0.2334], ["O", "4c", 0.2104, 0.6221, 0.7995]], "relaxed_in": "r²SCAN+U (U = 1 eV on V)", "starting_structure": "a calculated one from the Alexandria database", "slab": {"atoms": 55, "thickness_A": 18.6, "surface_cell": {"a": 5.41, "b": 6.82, "gamma": 103.9}}}, "ground_state": {"method": "r²SCAN+U", "program": "dft", "energy_above_hull_meV_per_atom": 63, "magnetic_order": "ferromagnetic"}, "notes_on_the_results": {"notes": ["As cut, the slab has an electric field inside, from a polar cut or from charge that passes between its sides, and it wasn't relaxed. Another termination of this face needn't have one. Such a field tilts a slab's levels, and makes its energy depend on its thickness. So its figures are unreliable, and none is given as a value."], "on_the_method": {"known_error": "None applies, since it gives no value."}}, "run_times": {"this_property": ["The learned potential PET-OMat, first guess at the structure, which DFT may not use (11 atoms): 10 s on 4 vCPUs (AMD EPYC).", "The learned potential PET-OMat, screening and relaxations of candidate slabs, 5 runs (at most 96 atoms): from 1.8 min (1 face) to 12 min (13 faces) on 16 vCPUs, summing to 21 min.", "r²SCAN+U single point, 29 runs (spin-polarised): from 16 s (22 atoms, 45 k-points) to 35 min (110 atoms, 50 k-points, cell with vacuum) on 16 vCPUs, summing to 2.5 h.", "r²SCAN+U single point, 4 runs (11 atoms, spin-polarised): from 21 s (90 k-points) to 41 s (96 k-points) on 4 vCPUs, summing to 1.9 min.", "r²SCAN+U single point (55 atoms, 80 k-points, spin-polarised, cell with vacuum): 25 min on 32 vCPUs (Intel Xeon).", "r²SCAN+U relaxation in a fixed cell, 7 runs (spin-polarised): from 21 s (22 atoms, 45 k-points, 6 steps) to 6.0 min (44 atoms, 30 k-points, cell with vacuum, 6 steps) on 16 vCPUs, summing to 14 min.", "r²SCAN+U single point with band energies (55 atoms, 16 k-points, bands at 38 k-points, spin-polarised, cell with vacuum): 2.3 min on 16 vCPUs (AMD EPYC).", "r²SCAN+U single point with band energies (11 atoms, 54 k-points, bands at 1 k-point, spin-polarised): 15 s on 4 vCPUs (AMD EPYC).", "HSE06 single point with band energies (11 atoms, 54 k-points, bands at 6 k-points, spin-polarised): 32 s on 16 vCPUs (AMD EPYC).", "HSE06 single point (33 atoms, 9 k-points, spin-polarised, cell with vacuum): 9.7 min on 16 vCPUs (AMD EPYC).", "Together these used 67 vCPU-hours.", "These runs were for 8 cuts of its faces together."]}}